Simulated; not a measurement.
{"material": "amorphous Hf₈₀Y₁₁Mg₉ oxide", "nominal_atomic_percent": {"Hf": 28.02, "Mg": 3.15, "O": 64.97, "Y": 3.85}, "how_its_cells_were_made": "The learned potential PET-MAD-S 1.6 cooled 6 melts of about 100 atoms (starting temperature 4400 to 4500 K) at 96 to 99 K/ps, with its pressure corrected to DFT's, to 45% of their starting temperature, and then to 300 K in a few ps. VASP, in r²SCAN+rVV10 without spin, then relaxed each glass's atoms and volume at 0 K. Springs kept the hot anions from pairing. So fast a quench leaves more disorder than a real glass has, and the composition may really crystallise or unmix.", "cell": "Number 1 of 6. One cell's values scatter about the glass's.", "atoms_in_the_cell": {"Hf": 28, "Mg": 3, "O": 65, "Y": 4}, "structure": {"method": "A learned potential's quench, last relaxed in r²SCAN+rVV10 by our DFT code.", "cubic_cell_side_angstrom": 10.86, "positions_angstrom": {"Hf": [[6.1, 9.72, 0.26], [5.19, 7.02, 9.66], [9.25, 9.4, 7.49], [7.22, 5.14, 4.04], [2.07, 1.09, 3.81], [1.86, 6.73, 3.33], [10.66, 1.48, 1.71], [4.81, 7.0, 5.34], [5.67, 7.09, 2.07], [0.91, 0.03, 9.4], [10.72, 9.76, 4.7], [10.06, 3.82, 4.16], [2.31, 8.23, 0.09], [8.55, 6.92, 10.58], [3.25, 1.15, 0.47], [5.95, 3.94, 10.06], [8.68, 1.24, 10.15], [0.6, 4.93, 0.8], [10.58, 6.56, 6.05], [5.21, 4.07, 6.96], [6.94, 9.45, 4.21], [5.0, 1.71, 4.09], [4.19, 4.09, 2.01], [2.11, 8.22, 7.49], [9.38, 7.32, 2.84], [10.21, 3.98, 8.65], [7.67, 6.5, 7.46], [5.5, 9.64, 7.39]], "Mg": [[7.46, 2.47, 1.89], [3.48, 9.32, 4.23], [10.69, 1.79, 6.52]], "O": [[9.73, 5.26, 10.47], [7.46, 9.96, 6.77], [0.95, 3.84, 9.96], [5.74, 7.42, 7.35], [10.6, 3.41, 2.15], [5.26, 5.52, 0.59], [1.1, 0.59, 7.53], [8.73, 1.1, 1.39], [3.98, 7.43, 3.38], [1.81, 10.18, 4.8], [6.72, 0.57, 4.41], [4.99, 0.36, 0.59], [5.18, 9.17, 5.33], [7.47, 2.9, 10.81], [5.63, 2.63, 2.45], [9.47, 8.04, 1.02], [1.17, 8.87, 9.23], [9.41, 5.42, 7.44], [3.41, 3.36, 7.47], [5.95, 2.93, 5.46], [7.08, 5.76, 9.37], [6.65, 5.4, 6.05], [0.8, 5.23, 4.79], [1.76, 8.12, 2.0], [9.15, 5.72, 4.53], [6.72, 7.66, 0.24], [3.28, 1.61, 5.41], [5.46, 0.74, 7.29], [6.39, 3.14, 8.27], [7.72, 6.27, 2.25], [0.73, 2.43, 4.67], [9.74, 10.57, 9.0], [3.46, 9.71, 7.48], [5.45, 9.05, 9.32], [1.88, 1.73, 1.83], [2.85, 7.71, 5.57], [4.7, 5.15, 8.79], [0.12, 0.22, 3.19], [8.89, 9.11, 3.79], [0.66, 3.55, 7.27], [4.22, 3.13, 0.17], [6.55, 7.31, 4.2], [0.19, 8.61, 6.66], [6.28, 9.16, 2.34], [0.0, 6.08, 2.34], [3.86, 0.21, 3.26], [2.13, 10.28, 0.26], [9.72, 0.02, 6.03], [9.13, 2.34, 8.44], [3.27, 7.31, 8.98], [2.42, 5.15, 2.12], [2.58, 1.34, 9.53], [8.76, 7.67, 6.27], [4.3, 8.0, 0.56], [10.73, 1.34, 10.61], [5.38, 5.27, 3.19], [0.17, 7.73, 4.26], [8.6, 7.89, 8.84], [8.19, 3.62, 3.28], [9.16, 2.82, 5.62], [3.38, 3.06, 3.55], [1.61, 6.31, 10.66], [7.38, 10.69, 10.06], [3.96, 5.25, 5.74], [1.26, 6.28, 7.41]], "Y": [[2.29, 3.78, 5.58], [3.27, 1.11, 7.5], [2.44, 5.05, 8.83], [7.48, 1.54, 6.45]]}}, "density": {"method": "The volume that VASP's r²SCAN+rVV10 gave after the learned potential's quench.", "known_error": "It was 4% from the measured density (root mean square) in 45 oxide glasses and dense films.", "g_per_cm3": 8.38}, "thermal_conductivity": {"method": "Calculated by the harmonic theory of Allen and Feldman, in r²SCAN+rVV10 without spin, by our plane-wave PAW DFT code. That relaxed the cell's atoms again at its volume, to 0.003 eV/Å, and found its force constants by perturbation theory, at 500 eV and Γ. They were interpolated to 4×4×4 wavevectors, with the long-ranged forces of the Born charges. A mode's diffusivity sums its couplings to the others by the heat flux, and we gave that sum's delta function a Gaussian's standard deviation of 1.1 meV, which is four spacings of the lower half of the modes. The modes have Bose–Einstein statistics, and the structure is frozen at every temperature. Anharmonicity, the long free paths of sound waves, any electrons' heat and a film's interfaces are left out.", "known_error": "It usually reads low, and it failed its check on films. For about 55 bulk oxide glasses at room temperature, it gave a median 0.8 of the measured value, and 0.65 to 1.1 for eight in ten. About a quarter of those were measured as diffusivities, which we multiplied by our own heat capacities. For 19 oxide and nitride films the median was 0.8 too, but that range was 0.5 to 1.6, and it predicted the changes between one laboratory's films no better than assuming none. In–Zn and In–Ga–Zn oxides read 0.45 to 0.75, and no oxide of Hf or Zr could be checked. Other temperatures are nearly unchecked, and the cold values can be much lower still, as Si₃N₄'s was at 100 K.", "cautions": ["Some of these results are doubtful; see the notes after them."], "at_300_k_w_per_m_k": 0.803, "along_x_y_and_z_at_300_k_w_per_m_k": [0.855, 0.761, 0.792], "by_temperature_w_per_m_k": {"100 K": 0.405, "150 K": 0.553, "200 K": 0.665, "250 K": 0.745, "300 K": 0.803, "400 K": 0.874, "500 K": 0.914, "600 K": 0.938}, "notes_on_the_results": {"cautions": ["In this cell, some interpolated modes away from Γ are imaginary, and are left out."]}}, "dielectric_response": {"method": "Perturbation theory in r²SCAN+rVV10 by our DFT code, on a shifted 2×2×2 mesh, with the ions' part from the harmonic modes at Γ. One soft mode can dominate that part in a cell.", "known_error": "These weren't themselves checked against measurements. In 356 oxide cells both constants were a median 2% above those of a method in VASP, whose static constant erred by about 25% against measured oxides. That one was 1.6 to 1.8 times too high for five of nine films with much La or Zr, and only 0.4 to 0.6 of the four highest measured constants, those of Nb₂O₅, SrTa₂O₆, LaLuO₃ and a bismuth borate.", "electronic_dielectric_constant": 4.11, "static_dielectric_constant": 17.1, "mean_born_charges_e": {"Hf": 4.87, "Mg": 2.16, "O": -2.44, "Y": 3.95}}, "run_times": ["r²SCAN+rVV10 relaxation, perturbation theory with a field and Allen–Feldman sums in our DFT code (100 atoms): 921 s on 16 vCPUs (AMD EPYC)."]}